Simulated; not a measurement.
{"subject": "Segregation of Cu to the coincidence interface of Mo(110) with Ta-terminated WC-type TaN(0001)", "series": ["Guests at the coincidence interface of Mo(110) with Ta-terminated WC-type TaN(0001), in which the guest changes", "Cu at the interfaces of Mo (bcc), in which the other material or the faces that meet changes"], "method": "Plane-wave PAW r²SCAN, at a cutoff of 510 eV, with no spin–orbit coupling, zero-point energy or entropy. The periodic cell has 188 sites and one guest for every 1.05 nm² of the interface, 7.7 Å from its images. Its size is fixed, and its second interface, whose atoms are held, is 13.5 Å away across the Mo. The learned potential PET-MAD proposed forms at the interface from 45 starts. r²SCAN relaxed 8 of those forms, mostly the likeliest to be lowest. The perfect crystal, in a cell of 128 sites, was searched likewise. The starts had the guest both on sites and in holes, and an atom that it replaces goes to the perfect crystal. A guest beside a vacancy wasn't tried, and a large one may lie lower there. Nor was it tried on the sites of the TaN or inside that, where it may lie lower. Relaxations ran to 0.015 eV/Å, looser than the program's default, on 3 k-points with a Gaussian smearing of 0.25 eV. Each energy is a single point on 23 k-points, at a smearing of 0.15 eV, with a search for lower electronic states, extrapolated to no smearing. In those the program solves a few k-points and interpolates to the rest, which isn't its default, and the search's trials take a coarser mesh. The other cells' meshes are about as dense. The other methods are such single points on r²SCAN's lowest structures, scaled to their own volume of Mo: PBEsol (480 eV, lengths × 0.9932) and RPBE (480 eV, lengths × 1.008). Neighbours are an element's atoms up to 1.25 times as far as its nearest. A segregation energy is a form's energy less that of the guest's lowest form in the perfect crystal, so a negative one means that the interface binds it. Whether the guest would dissolve or precipitate isn't tested.", "known_errors": "In our tests on 6 cases at interfaces, twice the area moved the lowest segregation energy by 0.04 eV on average (8% of the mean size, and at most 0.11 eV), and the change in the work of separation by 0.07 eV on average (8% of the mean size, and at most 0.18 eV). Harder searches on other potentials found a form over 0.05 eV lower, in the bulk or at the interface, in none of 20 random cases, and on the faces in 4 of 20. None of those tests had a compound wire or SiO2. ", "lab_check": "Too few measurements could be compared to pass or fail our segregation energies at interfaces. Against the only one, a loosely measured enthalpy at Al's interface with Al₂O₃, r²SCAN bound the guest too weakly, by 57% of the measured size.", "clean_interface": {"method": "r²SCAN", "surface_cells_of_wire_and_partner": [15, 14], "angle_between_their_shortest_lattice_vectors_deg": 0.4, "wire_strain_percent": 0, "partner_principal_strains_percent": [1.4, -0.7], "wire_thickness_A": 13.5, "partner_thickness_A": 11.0, "wire_atoms_in_a_full_layer": 15, "wire_atoms_added_at_the_interface": 0, "wires_outer_layers": [{"atoms": 15, "spacing_from_the_partners_first_layer_A": 2.37}], "pairs_across_the_interface": {"Mo-N": {"shortest_A": 3.87}, "Mo-Ta": {"shortest_A": 2.72, "within_3.89_A": {"pairs_per_nm2": 53.2, "mean_A": 3.09}}}, "work_of_separation_J_m2": 5.8, "work_of_parting_one_layer_within_the_wire_J_m2": 6.04, "found_by": "learned potentials' searches over translations and the number of the wire's atoms, with the lowest forms relaxed in r²SCAN. The orientation and termination were chosen, and the interface was kept sharp."}, "in_the_perfect_crystal": [{"form": "in place of Mo", "r²SCAN": {"site_without_the_guest": {"neighbours": "14 Mo at a mean 2.91 Å", "Voronoi_volume_A3": 15.6}, "guest_to_neighbours_A": {"Mo": [2.74, 2.75, 2.75, 2.75, 2.75, 2.75, 2.75, 2.75, 3.1, 3.1, 3.1, 3.1, 3.1, 3.1]}, "guest_Voronoi_volume_A3": 15.7, "largest_move_of_the_host_A": 0.05, "guest_Bader_charge_e": -0.35, "guest_Hirshfeld_moment_muB": 0.0}, "PBEsol": {"guest_Hirshfeld_moment_muB": 0.0}, "RPBE": {"guest_Hirshfeld_moment_muB": 0.0}}], "at_the_interface": [{"form": "in place of Mo, 1.2 Å from the plane", "such_places_per_nm2": 0.95, "r²SCAN": {"site_without_the_guest": {"neighbours": "10 Mo at a mean 2.88 Å and 3 Ta at a mean 2.98 Å", "Voronoi_volume_A3": 16.1}, "guest_to_neighbours_A": {"Mo": [2.66, 2.7, 2.72, 2.73, 2.8, 2.85, 3.04, 3.14, 3.14, 3.23], "Ta": [2.71, 2.92, 2.96]}, "guest_Voronoi_volume_A3": 16.1, "largest_move_of_the_host_A": 0.07, "guest_Bader_charge_e": -0.51, "guest_Hirshfeld_moment_muB": 0.0, "segregation_energy_eV": -0.38}, "PBEsol": {"guest_Hirshfeld_moment_muB": 0.0}, "RPBE": {"guest_Hirshfeld_moment_muB": 0.0}}, {"form": "in place of Mo, 1.2 Å from the plane", "such_places_per_nm2": 0.95, "r²SCAN": {"site_without_the_guest": {"neighbours": "10 Mo at a mean 2.89 Å and 3 Ta at a mean 2.99 Å", "Voronoi_volume_A3": 16.3}, "guest_to_neighbours_A": {"Mo": [2.67, 2.69, 2.73, 2.73, 2.81, 2.86, 3.04, 3.13, 3.15, 3.25], "Ta": [2.71, 2.91, 2.98]}, "guest_Voronoi_volume_A3": 16.1, "largest_move_of_the_host_A": 0.11, "guest_Bader_charge_e": -0.51, "guest_Hirshfeld_moment_muB": 0.0, "segregation_energy_eV": -0.36}}, {"form": "in place of Mo, 1.2 Å from the plane", "such_places_per_nm2": 0.95, "r²SCAN": {"site_without_the_guest": {"neighbours": "10 Mo at a mean 2.89 Å and 3 Ta at a mean 2.96 Å", "Voronoi_volume_A3": 16.2}, "guest_to_neighbours_A": {"Mo": [2.69, 2.69, 2.7, 2.71, 2.79, 2.81, 3.05, 3.08, 3.09, 3.23], "Ta": [2.72, 2.97, 3.05]}, "guest_Voronoi_volume_A3": 16.0, "largest_move_of_the_host_A": 0.08, "guest_Bader_charge_e": -0.46, "guest_Hirshfeld_moment_muB": 0.0, "segregation_energy_eV": -0.36}}, {"form": "in place of Mo, 1.2 Å from the plane", "such_places_per_nm2": 0.95, "r²SCAN": {"site_without_the_guest": {"neighbours": "10 Mo at a mean 2.90 Å and 3 Ta at a mean 2.98 Å", "Voronoi_volume_A3": 16.3}, "guest_to_neighbours_A": {"Mo": [2.69, 2.69, 2.69, 2.7, 2.81, 2.81, 3.06, 3.08, 3.1, 3.25], "Ta": [2.72, 2.99, 3.02]}, "guest_Voronoi_volume_A3": 16.1, "largest_move_of_the_host_A": 0.09, "guest_Bader_charge_e": -0.46, "guest_Hirshfeld_moment_muB": 0.0, "segregation_energy_eV": -0.35}}, {"form": "in place of Mo, 1.2 Å from the plane", "such_places_per_nm2": 0.95, "r²SCAN": {"site_without_the_guest": {"neighbours": "10 Mo at a mean 2.90 Å and 3 Ta at a mean 2.94 Å", "Voronoi_volume_A3": 16.2}, "guest_to_neighbours_A": {"Mo": [2.68, 2.69, 2.72, 2.73, 2.79, 2.8, 3.03, 3.08, 3.1, 3.19], "Ta": [2.72, 2.91, 3.11]}, "guest_Voronoi_volume_A3": 16.0, "largest_move_of_the_host_A": 0.1, "guest_Bader_charge_e": -0.46, "guest_Hirshfeld_moment_muB": 0.0, "segregation_energy_eV": -0.28}}, {"form": "in place of Mo, 1.2 Å from the plane", "such_places_per_nm2": 0.95, "r²SCAN": {"site_without_the_guest": {"neighbours": "10 Mo at a mean 2.91 Å and 3 Ta at a mean 2.99 Å", "Voronoi_volume_A3": 16.5}, "guest_to_neighbours_A": {"Mo": [2.69, 2.7, 2.7, 2.7, 2.8, 2.81, 3.07, 3.08, 3.11, 3.25], "Ta": [2.72, 2.94, 3.08]}, "guest_Voronoi_volume_A3": 16.1, "largest_move_of_the_host_A": 0.18, "guest_Bader_charge_e": -0.46, "guest_Hirshfeld_moment_muB": 0.0, "segregation_energy_eV": -0.25}}, {"form": "in place of Mo, 1.2 Å from the plane (the roomiest site)", "such_places_per_nm2": 0.95, "r²SCAN": {"site_without_the_guest": {"neighbours": "10 Mo at a mean 2.92 Å and 4 Ta at a mean 3.14 Å", "Voronoi_volume_A3": 16.6}, "guest_to_neighbours_A": {"Mo": [2.69, 2.71, 2.71, 2.72, 2.79, 2.81, 3.07, 3.11, 3.13, 3.23], "Ta": [2.73, 2.88, 3.2]}, "guest_Voronoi_volume_A3": 16.2, "largest_move_of_the_host_A": 0.24, "guest_Bader_charge_e": -0.45, "guest_Hirshfeld_moment_muB": 0.0, "segregation_energy_eV": -0.06}}, {"form": "in place of Mo, 3.4 Å from the plane (the tightest site)", "such_places_per_nm2": 0.95, "r²SCAN": {"site_without_the_guest": {"neighbours": "14 Mo at a mean 2.91 Å", "Voronoi_volume_A3": 15.6}, "guest_to_neighbours_A": {"Mo": [2.72, 2.72, 2.72, 2.73, 2.75, 2.75, 2.77, 2.77, 3.05, 3.08, 3.09, 3.11, 3.13, 3.14]}, "guest_Voronoi_volume_A3": 15.6, "largest_move_of_the_host_A": 0.13, "guest_Bader_charge_e": -0.36, "guest_Hirshfeld_moment_muB": 0.0, "segregation_energy_eV": 0.25}}], "lowest_form": {"segregation_energy_eV": {"r²SCAN": -0.38, "PBEsol": -0.34, "RPBE": -0.33}, "agreement": "The methods agree on the sign. In r²SCAN, PBEsol and RPBE the interface binds the guest. They span 0.05 eV, or 13% of the largest."}, "cohesion": {"method": "The cell is parted between its two materials by 13 Å of vacuum, with a dipole correction, and relaxed. The change in the work of separation is the guest's energy on the faces less that in its lowest form at the interface (Rice and Wang's measure), so a positive one strengthens it and a negative one embrittles it. This is ideal brittle parting, with no plasticity, and it matters only as far as the guest gathers there. r²SCAN relaxed 4 of the potential's forms on the faces. The two materials stay joined at the cell's second interface.", "lab_check": "This sort missed its lab check, of the sign of a guest's effect on adhesion. With the guest in the lowest form that counted on either face, r²SCAN (in some cases r²SCAN+rVV10) had the right sign in 12 of 13 cases where it lowers a measured adhesion, and in 6 of 11 where it raises one (3 of 11 before we found values on oxides' faces unsound, and stopped counting them). With the guest kept on the wire's face those were 9 of 13 and 9 of 11. Most of the measurements are loose, and a bare face can be far more reactive than a real one.", "doubts": ["Some of these results are doubtful; see the notes after them."], "with_the_guest_on_the_face_of_the_wire": {"form": "in place of Mo, in the outermost plane of the face of Mo", "r²SCAN": {"site_without_the_guest": {"neighbours": "10 Mo at a mean 2.87 Å"}, "guest_to_neighbours_A": {"Mo": [2.65, 2.65, 2.78, 2.78, 2.78, 2.79, 3.0, 3.01, 3.1, 3.11]}, "largest_move_of_the_host_A": 0.07, "guest_Bader_charge_e": -0.44, "guest_Hirshfeld_moment_muB": 0.0, "change_in_work_function_eV": -0.03, "segregation_energy_eV": -0.89}, "PBEsol": {"guest_Hirshfeld_moment_muB": 0.0}, "RPBE": {"guest_Hirshfeld_moment_muB": 0.0}, "change_in_work_of_separation_eV_per_guest": {"r²SCAN": -0.51, "PBEsol": -0.51, "RPBE": -0.55}, "at_this_coverage": {"r²SCAN": {"J_m2": -0.08, "percent_of_the_clean_work": -1.3}}, "agreement": "The methods agree on the sign. In r²SCAN, PBEsol and RPBE it lowers the work of this parting, which isn't the easiest. They span 0.04 eV, or 7% of the largest."}, "with_the_guest_on_the_face_of_the_other_material": {"form": "added, 1.9 Å beyond the outermost plane of the face of TaN", "r²SCAN": {"guest_to_neighbours_A": {"Ta": [2.59, 2.59, 2.59], "N": [3.38]}, "largest_move_of_the_host_A": 0.04, "guest_Bader_charge_e": -0.43, "guest_Hirshfeld_moment_muB": 0.06, "change_in_work_function_eV": -0.33, "segregation_energy_eV": -1.19}, "PBEsol": {"guest_Hirshfeld_moment_muB": 0.0}, "RPBE": {"guest_Hirshfeld_moment_muB": 0.0}, "change_in_work_of_separation_eV_per_guest": {"r²SCAN": -0.81, "PBEsol": -0.7, "RPBE": -0.97}, "at_this_coverage": {"r²SCAN": {"J_m2": -0.12, "percent_of_the_clean_work": -2.1}}, "agreement": "The methods agree on the sign. In r²SCAN, PBEsol and RPBE it lowers the work of separation of the interface. They span 0.27 eV, or 28% of the largest."}, "notes_on_the_results": {"doubts": ["In r²SCAN, on the faces, the cell without the guest is magnetic, which may be an artefact."]}}, "structure": {"about": "The lowest form at the interface, relaxed in r²SCAN, in Å, from the guest outwards. The interface is normal to z.", "cell": [[0.0, 7.718, 0.0], [-13.643, 0.0, 0.0], [-0.869, -1.413, 24.556]], "atoms": "Cu 0.00 0.00 0.00; Mo -2.66 0.06 -0.04; Mo 0.97 -2.52 -0.09; Ta 1.37 0.46 2.29; Mo -0.84 2.59 -0.07; Mo -0.86 -1.20 -2.30; Mo 2.80 0.11 -0.05; Mo 0.98 1.40 -2.28; Ta -0.57 -1.69 2.32; Ta -1.55 1.06 2.29; Mo -1.70 -2.51 -0.04; Mo -1.72 1.36 -2.24; Mo 1.85 -1.15 -2.27; Mo 1.86 2.64 -0.07; N -0.26 -0.10 3.79; Ta 0.39 3.27 2.32; Ta 2.35 -2.35 2.33; Ta -3.49 -1.24 2.31; Mo -3.56 -1.17 -2.25; Mo 3.70 -2.43 -0.07; Mo -3.54 2.68 -0.01; Mo 0.06 0.12 -4.51; Mo 0.07 3.96 -2.28; Mo 3.70 1.43 -2.30; N 1.68 2.07 3.79; N 2.66 -0.71 3.78; Ta 3.32 2.53 2.33; N -1.22 2.65 3.79; N 0.72 -2.86 3.80; Ta 4.31 -0.28 2.32; N -3.16 0.40 3.79; N -2.19 -2.33 3.79; Mo -4.46 -2.43 -0.01; Mo -4.47 1.43 -2.24; Ta -2.53 -3.94 2.32; Ta -4.45 1.45 2.32; Mo 0.97 -2.45 -4.51; Mo -2.66 0.13 -4.49; Mo 4.61 -1.13 -2.29; Mo -2.66 3.97 -2.25; Mo 2.79 0.13 -4.50; Mo -0.85 2.69 -4.50; Mo -5.38 0.20 -0.01; Mo 4.62 2.77 -0.10; Mo 2.79 3.99 -2.32; Ta 1.37 0.41 5.20; Mo -1.76 -2.45 -4.50; Ta -1.55 0.96 5.20; Ta -0.58 -1.79 5.21; Mo 5.54 0.24 -0.08; Mo 1.88 2.70 -4.51; Ta 0.40 3.17 5.21; N 4.63 1.43 3.77; Ta 2.35 -2.36 5.21; Mo 3.70 -2.44 -4.49; N 3.65 -3.50 3.78; Mo -3.56 2.69 -4.48; Ta -3.50 -1.27 5.21; N -4.13 3.13 3.80; Ta 5.30 -3.08 2.31; N -5.10 -1.86 3.79; N -0.25 -0.14 6.65; Ta 3.32 2.58 5.21; Ta 4.30 -0.20 5.21; Mo -6.28 -1.13 -2.25; Mo -4.47 -2.44 -4.49; Ta -6.39 -0.85 2.31; Mo 6.44 -2.32 -0.05; Ta -5.42 -3.56 2.31; Mo -6.29 2.80 -0.02; N 5.61 -1.35 3.77; Mo -0.85 -1.17 -6.75; Mo -5.38 -3.71 -2.24; Ta 6.28 1.88 2.31; Mo 0.97 1.40 -6.73; Mo 6.45 1.44 -2.26; Mo 4.63 2.70 -4.50; Mo -5.38 0.14 -4.49; Ta -4.47 1.47 5.21; Mo 5.53 -3.70 -2.27; Ta -2.52 -4.01 5.21; Mo 1.88 -1.16 -6.73; Mo -1.76 1.41 -6.75; Mo 5.54 0.13 -4.50; N 1.70 2.06 6.65; N 2.67 -0.71 6.65; N -6.08 0.87 3.78; N -1.22 2.61 6.65; N 0.72 -2.89 6.65; N -3.17 0.39 6.65; N -2.19 -2.36 6.65; Mo -3.57 -1.16 -6.75; Mo 3.71 1.42 -6.72; Mo 0.06 3.98 -6.74; Ta 5.27 -2.97 5.20; Mo -6.29 2.71 -4.49; Ta 1.37 0.41 8.09; Mo -4.47 1.42 -6.75; Mo 6.44 -2.43 -4.49; N 4.62 1.46 6.65; Mo 4.62 -1.16 -6.72; Mo -2.66 3.98 -6.75; Ta -1.55 0.96 8.09; Ta -6.42 -0.76 5.21; Mo 2.80 3.99 -6.73; Ta -0.58 -1.79 8.09; Ta -5.44 -3.51 5.21; N 3.65 -3.48 6.65; Ta 6.25 1.99 5.21; N 6.59 3.61 3.77; N -4.14 3.13 6.66; N -5.12 -1.85 6.66; Ta 0.40 3.18 8.09; Ta 2.35 -2.36 8.09; N 5.60 -1.30 6.65; Ta -3.50 -1.27 8.10; Mo 0.06 0.10 -8.97; N -6.09 0.90 6.65; Ta 3.32 2.59 8.09; Ta 4.30 -0.19 8.10; Mo -6.28 -1.15 -6.73; Mo 0.98 -2.47 -8.96; Ta -4.47 1.46 8.10; Mo 2.81 0.11 -8.94; Ta -2.52 -4.01 8.10; Mo -2.65 0.13 -9.00; Mo -0.84 2.68 -8.99; Mo 6.45 1.42 -6.73; Mo -1.75 -2.46 -9.00; Mo -5.38 3.99 -6.74; N -0.25 -0.10 9.51; Mo 1.89 2.67 -8.95; Mo 5.54 3.99 -6.73; N 1.69 2.09 9.51; N 2.66 -0.69 9.51; N -1.22 2.64 9.51; N 0.72 -2.86 9.51; Mo 3.71 -2.45 -8.92; N -3.16 0.38 9.52; N -2.19 -2.34 9.51; Mo -3.56 2.71 -9.00; Ta 5.27 -2.96 8.10; N 6.57 -4.07 6.65; Mo -4.47 -2.43 -8.99; Ta -6.42 -0.76 8.10; Ta -5.45 -3.51 8.10; Mo 4.62 2.70 -8.92; Ta 6.25 1.99 8.10; Mo -5.37 0.15 -8.98; Mo 5.53 0.14 -8.93; N 4.62 1.45 9.53; N 3.64 -3.47 9.51; N -4.14 3.11 9.52; N -5.11 -1.88 9.53; Ta 1.36 0.50 10.98; Ta -0.58 -1.68 10.99; N 5.60 -1.34 9.54; Ta -1.55 1.04 10.99; Mo 0.98 1.30 -11.16; Mo -6.28 2.72 -8.97; Mo 6.44 -2.43 -8.95; Mo -0.81 -1.25 -11.22; N -6.09 0.86 9.54; Mo 1.88 -1.24 -11.14; Mo -1.72 1.36 -11.24; Ta 2.34 -2.31 10.97; Ta -3.49 -1.29 10.99; Ta 3.32 2.59 10.98; Ta 4.30 -0.24 10.98; Mo -3.56 -1.11 -11.24; Mo 0.09 3.87 -11.20; Ta 0.39 -4.43 10.99; Mo 3.70 1.39 -11.18; Ta -4.45 1.41 11.00; Ta -2.52 -3.98 10.99; Mo 2.79 3.93 -11.15; Mo 4.62 -1.17 -11.19; Mo -4.47 1.50 -11.23; Mo -2.64 3.98 -11.24; N -7.06 -4.10 9.54; Ta 5.28 -3.05 10.99; Ta -6.39 -0.88 11.00; Ta -5.42 -3.60 11.00; Ta 6.27 1.88 11.00; Mo -6.29 -1.05 -11.18; Mo 6.45 1.48 -11.15; Mo 5.54 4.01 -11.16; Mo -5.38 4.10 -11.21"}, "run_times": ["relaxations with the learned potential PET-MAD, which propose the guest's sites, 3 runs (128 to 188 atoms): 79 to 219 s each on 16 vCPUs (AMD EPYC, Intel Xeon).", "r²SCAN relaxation, 4 runs (128 to 129 atoms): 151 to 438 s each on 8 vCPUs (AMD EPYC, Intel Xeon).", "r²SCAN single point, with a search for lower electronic states, in the DFT code, 2 runs (128 to 188 atoms): 35 to 348 s each on one H200.", "r²SCAN single point, with a search for lower electronic states, in the DFT code, 2 runs (128 to 188 atoms): 730 to 1,672 s each on 16 vCPUs (AMD EPYC).", "PBEsol stresses of the perfect crystal, for its lattice, in the DFT code (1 atoms): 5 s on 16 vCPUs (AMD EPYC).", "PBEsol single point, with a search for lower electronic states, in the DFT code, 2 runs (128 atoms): 269 to 279 s each on 16 vCPUs (AMD EPYC).", "RPBE stresses of the perfect crystal, for its lattice, in the DFT code (1 atoms): 4 s on 16 vCPUs (AMD EPYC).", "RPBE single point, with a search for lower electronic states, in the DFT code, 2 runs (128 atoms): 164 to 372 s each on 16 vCPUs (AMD EPYC).", "r²SCAN relaxation, 10 runs (188 atoms): 344 to 1,921 s each on 16 vCPUs (AMD EPYC, Intel Xeon).", "r²SCAN relaxation, 6 runs (188 to 189 atoms): 17 to 33 s each on one H100.", "r²SCAN single point, with a search for lower electronic states, in the DFT code, 10 runs (188 to 189 atoms): 62 to 130 s each on one H100.", "PBEsol single point, with a search for lower electronic states, in the DFT code, 3 runs (188 to 189 atoms): 46 to 60 s each on one H100.", "PBEsol single point, with a search for lower electronic states, in the DFT code, 2 runs (188 atoms): 36 to 40 s each on one H200.", "RPBE single point, with a search for lower electronic states, in the DFT code, 3 runs (188 to 189 atoms): 32 to 72 s each on one H100.", "RPBE single point, with a search for lower electronic states, in the DFT code, 2 runs (188 atoms): 43 to 45 s each on one H200."]}